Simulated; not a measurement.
{"formula": "CeSn3", "space_group": "Pm-3m", "property": "relaxed structure and ground state", "method": {"name": "vdW-DF3-opt2", "program": "VASP 6.6.1", "in_general": "The crystal is relaxed with density functional theory in VASP, a plane-wave PAW code, using vdW-DF3-opt2, a nonlocal van der Waals functional, with spin. DFT starts from a learned potential's guess (PET-MAD or PET-OMat) where that lies near the starting structure, and from the starting structure too where the guess goes far. A few collinear magnetic orders are tried wherever a moment survives, and the relaxation keeps the starting symmetry unless such an order lowers it. All this is at 0 K, for perfectly ordered crystals, without zero-point energy, spin–orbit coupling or a Hubbard U. VASP gives the energies, forces and stresses, and our own optimiser moves the atoms and the cell, with the stress corrected for the finite cutoff.", "caveats": ["A partly filled f shell can have several states, which VASP didn't search, so this one may not be the lowest. We haven't tested this functional against measurements on such crystals."]}, "notes": ["Ce's 4f electrons are in the valence. Functionals often place such levels poorly, and we haven't tested vdW-DF3-opt2 on them.", "A partly filled f shell can have several states, which VASP didn't search, so this one may not be the lowest. We haven't tested this functional against measurements on such crystals."], "caution": "Some of these results are doubtful; see the notes after them.", "values": {"volume_Å3_per_atom": 25.82, "density_g_per_cm3": 7.98, "formation_energy_eV_per_atom": -0.563, "band_gap_eV": 0.0, "magnetic_order": "antiferromagnetic", "net_spin_moment_μB_per_formula_unit": 0.0, "largest_atomic_spin_moment_μB": 0.71}, "structure": {"cell": {"a": 4.692}, "sites": [["Ce", "1a", 0, 0, 0], ["Sn", "3c", 0, 0.5, 0.5]], "relaxed_in": "vdW-DF3-opt2", "starting_structure": "a measured one from the Crystallography Open Database", "before_relaxation": {"space_group": "Pm-3m", "cell": {"a": 4.711}, "sites": [["Ce", "1a", 0, 0, 0], ["Sn", "3c", 0, 0.5, 0.5]]}}, "measured": ["Measured at an unlisted temperature: a = 4.711 Å (Wyckoff, The Structure of Crystals, supplement to the second edition, 1935; COD 5910151). Cells that old were often given in kX units, and so may be 0.2% too short. The relaxed volume is 1.2% smaller."], "notes_on_the_results": {"notes": ["Relaxed CeSn₃: space group Pm-3m, 4 atoms in the primitive cell, 25.82 Å³ per atom, 7.98 g/cm³", "Neighbours: Ce has 12 Sn at 3.32 Å [cuboctahedron]. Sn has 4 Ce at 3.32 Å and 8 Sn at 3.32 Å [cuboctahedron].", "Formation energy: −0.563 eV per atom, from fcc Ce (space group Fm-3m) and white Sn (space group I4_1/amd; vdW-DF3-opt2 puts this form 13 meV per atom lower than grey Sn).", "Magnetism: undecided, since the lowest states are too close to rank with confidence. One has a net moment of 0.7 μB per formula unit, and the results here are for another, which is antiferromagnetic, with no net moment. Spins are opposed in all of the Ce–Ce pairs at 4.69 Å and in none at 6.64 Å. The spins form alternating (111) layers, 2.7 Å apart. The moments within atomic spheres, whose radii are about 0.4 of each atom's shortest bond and so grow with it, are Ce ±0.71 μB.", "This is the lowest state found from six collinear starts. On the structure relaxed from parallel spins, rougher runs with fewer k-points give the states these energies in meV per Ce, by the share of Ce–Ce pairs that are opposed: parallel, 0; this order (all at 4.69 Å), +8.8; 2/3 at 4.69 Å, +18.1; 1/6 at 4.69 Å (0.6 μB on Ce), +21. With the full k-points, and relaxed only where that promised a gain, this state lies 4.8 meV per Ce below parallel spins. Relaxing this order promised next to no gain, so its structure is the one to which the parallel start relaxed. The list leaves out further states, from +27 up.", "Band gap (vdW-DF3-opt2): none, so it is a metal. The density of states at the Fermi level, averaged over about 0.1 eV, is 1.35 per eV per atom."]}, "run_times": {"this_calculation": ["VASP, vdW-DF3-opt2 single point, 7 runs: from 25 s (4 atoms, 256 k-points, light settings) to 3.2 min (8 atoms, 8×8×8 k-mesh, spin-polarised) on 16 vCPUs, summing to 10 min.", "VASP, vdW-DF3-opt2 single point (16 atoms, 64 k-points, spin-polarised, light settings): 4.4 min on 32 vCPUs (AMD EPYC).", "The learned potential PET-OMat, finite-difference Hessian to precondition DFT's relaxation, 2 runs (4 atoms): 8 to 9 s each on 4 vCPUs (AMD EPYC).", "VASP, vdW-DF3-opt2 relaxation, 2 runs (4 atoms, spin-polarised, 3 steps): 2.3 min (256 k-points) and 4.5 min (1,024 k-points) on 16 vCPUs (AMD EPYC).", "VASP, vdW-DF3-opt2 single point with band energies (8 atoms, 8×8×8 k-mesh, bands at 29 k-points, spin-polarised): 5.3 min on 16 vCPUs (AMD EPYC).", "Together these used 8.3 vCPU-hours."]}}